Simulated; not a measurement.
{"formula": "Ba2YMnTe5", "space_group": "Cmc2_1", "property": "relaxed structure and formation energy", "method": {"name": "r²SCAN+rVV10", "program": "dft"}, "notes": ["A learned potential took the relaxation's first steps, and DFT finished it. No distortion of lower symmetry was looked for, except any that an order of spins or orbitals brings, so the crystal may be unstable against one.", "The values with spin–orbit coupling rest on a further run, with no atom moved and the spins started along c. All the others leave it out.", "The hull is built from a list of measured and predicted phases of these elements, in the same method. Most of those were relaxed by a learned potential and then loosely by DFT, which in a few left the potential's cell as it was.", "In our tests the cohesive energies of 22 transition metals missed by 0.4 eV per atom on average, and a compound carries its elements' errors in proportion.", "The states at the Fermi level are averaged over about 0.1 eV.", "A label such as Ba1 counts that element's sites, in the structure's order.", "Our list of phases has no other structure of this formula, so none was compared.", "r²SCAN+rVV10 can give a metal moments that are too large, or that the real one lacks, and can choose the wrong order."], "structure": {"cell": {"a": 4.552, "b": 19.727, "c": 14.041}, "sites": [["Ba", "4a", 0, 0.1222, 0], ["Ba", "4a", 0, 0.1248, 0.3576], ["Y", "4a", 0, 0.1965, 0.6918], ["Mn", "4a", 0, 0.4412, 0.0926], ["Te", "4a", 0, 0.0345, 0.6892], ["Te", "4a", 0, 0.3048, 0.337], ["Te", "4a", 0, 0.3097, 0.0373], ["Te", "4a", 0, 0.3477, 0.6784], ["Te", "4a", 0, 0.5002, 0.9256]], "relaxed_in": "r²SCAN+rVV10", "before_relaxation": {"source": "a calculated one from the Alexandria database", "space_group": "Cmc2_1", "cell": {"a": 4.57, "b": 20.071, "c": 14.207}, "sites": [["Ba", "4a", 0, 0.1191, 0], ["Ba", "4a", 0, 0.1279, 0.3575], ["Y", "4a", 0, 0.1963, 0.6927], ["Mn", "4a", 0, 0.4369, 0.0887], ["Te", "4a", 0, 0.0368, 0.6811], ["Te", "4a", 0, 0.3065, 0.3372], ["Te", "4a", 0, 0.3082, 0.0385], ["Te", "4a", 0, 0.3458, 0.6774], ["Te", "4a", 0, 0.4967, 0.926]]}}, "values": {"formation_energy_eV_per_atom": -1.522, "energy_above_hull_meV_per_atom": 41, "cohesive_energy_eV_per_atom": 4.28, "band_gap_eV": 0.0, "states_at_fermi_level_per_eV_per_atom": 0.33, "unenhanced_sommerfeld_coefficient_mJ_per_K2_per_mol_of_atoms": 0.77, "density_g_per_cm3": 5.57, "volume_Å3_per_atom": 35.02, "magnetic_order": "ferromagnetic", "kind_of_order_is_decided_in_this_method": true, "net_moment_μB_per_formula_unit": 4.0, "formation_energy_with_spin_orbit_eV_per_atom": -1.521, "band_gap_with_spin_orbit_eV": 0.0, "states_at_fermi_level_with_spin_orbit_per_eV_per_atom": 0.3, "dimensions_of_bonding": 3, "is_polar": true, "nearest_neighbours_Å": {"Mn–Te": 2.62, "Y–Te": 2.99, "Ba–Te": 3.44}, "neighbours": {"Ba1 and Ba2": "8 Te at 3.44 to 4.08 Å [more Te from 4.69 Å]", "Y": "6 Te at 2.99 to 3.20 Å [YTe₆ octahedron, angles 85 to 96°]", "Mn": "4 Te (1 at 2.62, 2 at 2.69 and 1 at 2.71 Å) [MnTe₄ tetrahedron, angles 100 to 115°]", "Te1": "2 Mn at 2.69 Å (115° apart), 1 Y at 3.20 Å and 2 Ba at 3.93 and 4.08 Å", "Te2": "2 Y at 3.06 Å (96° apart) and 3 Ba (2 at 3.53 and 1 at 3.56 Å)", "Te3": "1 Mn at 2.71 Å, 2 Y at 3.15 Å and 3 Ba (2 at 3.64 and 1 at 3.74 Å)", "Te4": "1 Y at 2.99 Å and 4 Ba at 3.44 Å", "Te5": "1 Mn at 2.62 Å and 4 Ba (2 at 3.47 and 2 at 3.49 Å)"}, "shortest_distances_of_other_pairs_Å": {"Y–Mn": 3.81}, "lowest_mixture_of_other_formulas": [{"formula": "Ba2MnTe3", "space_group": "Pnma", "share_of_atoms": 0.467, "formation_energy_eV_per_atom": -1.617, "structure_is_from": "the Materials Project"}, {"formula": "BaY2Te4", "space_group": "Pnma", "share_of_atoms": 0.389, "formation_energy_eV_per_atom": -1.85, "structure_is_from": "the Materials Project"}, {"formula": "MnTe2", "space_group": "P-3m1", "share_of_atoms": 0.1, "formation_energy_eV_per_atom": -0.41, "structure_is_by_analogy": true}, {"formula": "BaTe3", "space_group": "P-42_1m", "share_of_atoms": 0.044, "formation_energy_eV_per_atom": -1.085, "structure_is_from": "the Materials Project"}], "energy_above_that_mixture_meV_per_atom": 41}, "notes_on_the_results": {"notes": ["Through its 8 Te, Ba1 shares faces with 3 Ba, edges with 3 Ba, 3 Y and 2 Mn, and corners with 4 Ba, 3 Y and 1 Mn. Through its 8 Te, Ba2 shares faces with 3 Ba, edges with 3 Ba, 3 Y and 2 Mn, and corners with 4 Ba, 3 Y and 2 Mn. Through its 6 Te, Y shares edges with 6 Ba, 2 Y and 2 Mn, and corners with 6 Ba. Through its 4 Te, Mn shares edges with 4 Ba and 2 Y, and corners with 3 Ba and 2 Mn (Mn–Te–Mn 115°).", "The formation energy is relative to bcc Ba, hcp Y (ferromagnetic in r²SCAN+rVV10, unlike the real metal; the moments lower that metal by about 40 meV per Y atom), antiferromagnetic δ-Mn (lower in r²SCAN+rVV10 than its usual form) and trigonal Te.", "The MnTe₂ in the mixture lies 5 meV per atom below a measured form, which is in space group Pa-3 (COD 1011352)."], "on_the_method": {"known_error": "On compounds with a large volume per atom in our tests, it missed measured formation enthalpies by 0.06 eV per atom and volumes by 1.7% on average. Its competing phases and elements may have used any of our builds. Put on one zero, their energies agreed within 0.13 meV per atom in nine of ten, but about one magnetic run in fifty ended in another state."}}, "run_times": {"relaxation_and_ground_state": ["The learned potential PET-OMat, first guess at the structure, which DFT may not use (18 atoms): 8 s on 4 vCPUs (AMD EPYC).", "r²SCAN+rVV10 single point (18 atoms, 20 k-points, spin-polarised): 53 s on 4 vCPUs (AMD EPYC).", "r²SCAN+rVV10 single point, 11 runs (spin-polarised, light settings): from 24 s (18 atoms, 80 k-points) to 4.5 min (72 atoms, 40 k-points) on 16 vCPUs (AMD EPYC), summing to 16 min.", "r²SCAN+rVV10 relaxation, 4 runs (spin-polarised): from 70 s (18 atoms, 180 k-points, 2 steps) to 2.6 min (36 atoms, 80 k-points, 5 steps) on 16 vCPUs (AMD EPYC), summing to 6.9 min.", "r²SCAN+rVV10 single point with band energies, 2 runs (18 atoms, 160 k-points, spin-polarised): 54 s (bands at 8 k-points) and 2.2 min (bands at 99 k-points) on 16 vCPUs (AMD EPYC).", "r²SCAN+rVV10 single point with density of states (18 atoms, 40 k-points, 320-point k-mesh for the density of states, spin-polarised): 80 s on 16 vCPUs (AMD EPYC).", "r²SCAN+rVV10+SOC single point with density of states (18 atoms, 40 k-points, 320-point k-mesh for the density of states): 2.8 min on 16 vCPUs (AMD EPYC).", "Together these used 8.0 vCPU-hours."]}}